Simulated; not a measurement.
{"formula": "Y3In2Ga2", "space_group": "C2/m", "property": "Bader charges", "method": {"name": "r²SCAN, with Bader's analysis of the density", "program": "our DFT code", "known_error": "In our tests on over 100 crystals, our DFT code's and VASP's mean charges of an element differed by 0.01 e in the median, and by about 0.3 e at most, in perchlorates, where our DFT code's match a calculation with all the electrons."}, "notes": ["Sites are numbered by element in the order of the structure's list, and are given only where an element's atoms differ by 0.05 e or more.", "A Bader charge is not an oxidation state: in a salt it's usually smaller, and in an alloy it also counts how the atoms share the space.", "Our own script averages the atoms' charges, and gives any maximum of the density on a bond between two like atoms of a non-metal or metalloid to those atoms.", "Electrons between the atoms, as in an electride, count as an atom's unless the density has a maximum there."], "caution": "The crystal's structure or ground state is in some doubt; see the notes after the results.", "structure": {"cell": {"a": 11.498, "b": 4.063, "c": 8.164, "beta": 113.66}, "sites": [["Y", "2a", 0, 0, 0], ["Y", "4i", 0.1899, 0, 0.6542], ["In", "4i", 0.4605, 0, 0.6591], ["Ga", "4i", 0.3132, 0, 0.0586]], "relaxed_in": "r²SCAN", "starting_structure": "a calculated one from the Alexandria database"}, "values": {"mean_charges_e": {"Y": 1.56, "In": -1.28, "Ga": -1.06}, "charges_of_unlike_sites_e": {"Y1": 1.61, "Y2": 1.53}, "mean_basin_volumes_Å3": {"Y": 18.4, "In": 34.9, "Ga": 24.9}}, "ground_state": {"method": "r²SCAN", "program": "our DFT code", "energy_above_hull_meV_per_atom": 52, "magnetic_order": "ferromagnetic", "kind_of_order_is_decided_in_this_method": false}, "notes_on_the_results": {"notes": ["The remaining notes are on the crystal's structure and ground state.", "The magnetic order is undecided, since the lowest states are too close to rank with confidence. DFT often gives a metal weak moments that the real one lacks, so this one's may not be real."]}, "run_times": {"this_property": ["Our DFT code, r²SCAN single point with Bader charges (7 atoms, 525 k-points, spin-polarised): 42 s on 16 vCPUs (AMD EPYC)."]}}